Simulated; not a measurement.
{"formula": "NiIrSbO6", "space_group": "P4_2nm", "property": "refractive index and optical absorption", "method": {"name": "r²SCAN+U by independent particles, moved to HSE06's gap, without excitons, local fields, phonons or spin–orbit coupling", "program": "dft", "known_error": "We have no test on magnets, and in our tests on 54 other crystals with direct gaps over 1.2 eV, it missed the refractive index measured below the gap by 3% on average."}, "notes": ["Spin–orbit coupling, which is left out, may change the gap and this spectrum.", "The onsets share the error of HSE06's gap. In our tests on 44 magnetic insulators of 3d metals, HSE06 missed the measured gap, mostly an edge of absorption, by 0.7 eV on average, and was usually too wide.", "The remaining notes are on the crystal's structure and ground state.", "The magnetic orders were compared without spin–orbit coupling, which is strong on Ir, and can change which is lowest.", "r²SCAN+U can choose the wrong magnetic order, or give one to a crystal that really has none."], "caution": "Some of these results are doubtful; see the notes after them.", "values": {"refractive_index_at_long_wavelengths": 2.66, "electronic_permittivity": 7.07, "refractive_index_at_589_nm": 2.94, "refractive_index_at_589_nm_by_polarisation": {"across c": 3.2, "along c": 2.55}, "birefringence_at_long_wavelengths": 0.107, "birefringence_at_589_nm": 0.65, "abbe_number": null, "onset_of_direct_absorption_at_1_per_μm_eV": 1.79, "onset_above_band_gap_eV": 0.09, "onset_of_direct_absorption_at_10_per_μm_eV": 2.0, "direct_absorption_at_589_nm_per_μm": 20, "efficiency_of_an_ideal_solar_cell_0.5_μm_thick_by_direct_absorption_percent": 25.9}, "structure": {"cell": {"a": 4.574, "c": 9.334}, "sites": [["Ni", "2a", 0, 0, 0], ["Ir", "2a", 0, 0, 0.3356], ["Sb", "2a", 0, 0, 0.6685], ["O", "4c", 0.1909, 0.1909, 0.4981], ["O", "4c", 0.1934, 0.1934, 0.1701], ["O", "4c", 0.2015, 0.2015, 0.8314]], "relaxed_in": "r²SCAN+U (U = 2.4 eV on Ni)", "starting_structure": "a calculated one from the Alexandria database"}, "ground_state": {"method": "r²SCAN+U", "program": "dft", "energy_above_hull_meV_per_atom": 34, "magnetic_order": "antiferromagnetic"}, "notes_on_the_results": {"notes": ["Every transition is moved up by 1.04 eV, which makes the least direct gap 1.75 eV, as in HSE06. The band gap in HSE06 is 1.70 eV, and without phonons nothing is absorbed between the two.", "The transition across r²SCAN+U's least direct gap is forbidden or nearly so: its Kane energy 2|p|²/m is under 0.01 eV. No transition at that point up to 3.0 eV higher has a mean Kane energy of 1 eV.", "The polarisations' onsets lie close together: their spread, from where one reaches 1 per μm to where all do, is 0.06 eV.", "Up to 9 eV, the mean ε₂, smoothed, has peaks of 6.8 at 2.4 eV, 6.1 at 3.7 eV and 5.3 at 7.4 eV.", "Light of 589 nm lies above the direct gap, so the index there is the real part of a complex one, which we haven't tested and which can change fast with the wavelength. The mean index doesn't rise from 656 nm to 486, where it is 3.35 and 2.45, so it has no Abbe number.", "Sunlight (AM1.5G) offers 22.6 mA/cm² above the band gap of 1.70 eV, of which a film 500 nm thick on a mirror, with no reflection at its front, absorbs 20.2 by direct transitions. With only the radiative loss of a perfect absorber with that gap, a film's efficiency would be 25.9%. That is as uncertain as the absorption near the edge.", "The shift exceeds the gap that it corrects, so the strength of the absorption near the edge is uncertain. Where that absorption is strong, the index is uncertain too, even at long wavelengths. In a magnet one shift for all transitions is crude, and those within an ion's own shell, which colour many such crystals, are missing. If p, d or f levels of Ir and Sb form a band edge, spin–orbit coupling mixes them, which can brighten a weak or forbidden transition, though not one that parity forbids.", "HSE06 can hold up moments and open a false gap in a compound of a 4d or 5d metal that is really a metal, as many ruthenates and molybdates are.", "The remaining notes are on the crystal's structure and ground state.", "The crystal has moments on Ir, which has no U, and in our tests on such compounds the gap in r²SCAN+U was typically a third of HSE06's."]}, "run_times": {"this_property": ["HSE06 single point with band energies (36 atoms, 32 k-points, bands at 4 k-points, spin-polarised): 2.3 min on 32 vCPUs (AMD EPYC).", "r²SCAN+U single point with independent-particle optics, 2 runs (36 atoms, 100 k-points, spin-polarised): 2.1 min (1 k-point for the optics, 84 empty bands) and 27 min (132 empty bands) on 16 vCPUs (AMD EPYC).", "Together these used 8.9 vCPU-hours."]}}